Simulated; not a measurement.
{"formula": "Li3PaTi2Te6", "space_group": "C2/m", "property": "band gap", "method": {"name": "HSE06, without phonons or spin–orbit coupling", "program": "dft", "known_error": "We have no test on such magnets, and in our tests on four magnetic dioxides of actinides HSE06 missed the measured gap by 0.3 eV on average."}, "notes": ["Whether the gap is direct is judged in the zone of the magnetic cell, which is twice as large as the crystal's primitive cell and folds its bands.", "HSE06 can hold up moments and open a false gap in a compound that is really a metal, as many with one d electron or a mixed valence are.", "HSE06 with spin–orbit coupling isn't set up here for magnets.", "Spin–orbit coupling, which is left out, splits a partly filled f shell, and may change this gap markedly.", "The remaining notes are on the crystal's structure and ground state.", "Few compounds of Pa have been made, so a missing competing phase is likelier than usual.", "A partly filled 5f shell has several states in r²SCAN, and a calculation can end in one that is up to 0.1 eV per atom above the lowest, with another gap and another ranking of the magnetic orders. In our tests, r²SCAN's volumes for metals with moments on uranium, plutonium or americium ran from 6% too small to 15% too large.", "The ground state's moments on protactinium are the spins alone, without the orbital moments that spin–orbit coupling brings. The real moments on protactinium, and their order, may be quite different, and in many such metals they vanish.", "DFT can miss strong correlation in the 5f bands of protactinium, so the real states at the Fermi level may be quite different.", "r²SCAN+rVV10 can give a metal moments that are too large, or that the real one lacks, and can choose the wrong order."], "caution": "The crystal's structure or ground state is in some doubt; see the notes after the results.", "values": {"band_gap_eV": 0.92, "gap_type": "indirect", "least_direct_gap_eV": 1.02, "band_gap_with_spin_orbit_eV": null}, "structure": {"cell": {"a": 7.057, "b": 12.199, "c": 7.448, "beta": 108.19}, "sites": [["Li", "2a", 0, 0, 0], ["Li", "4g", 0, 0.3457, 0], ["Pa", "2d", 0, 0.5, 0.5], ["Ti", "4h", 0, 0.1813, 0.5], ["Te", "4i", 0.2245, 0, 0.7363], ["Te", "8j", 0.2381, 0.1735, 0.2482]], "relaxed_in": "r²SCAN+rVV10", "starting_structure": "a calculated one from the Alexandria database"}, "ground_state": {"method": "r²SCAN+rVV10", "program": "dft", "energy_above_hull_meV_per_atom": 18, "band_gap_eV": 0.0, "band_gap_with_spin_orbit_eV": 0.0, "magnetic_order": "antiferromagnetic", "kind_of_order_is_decided_in_this_method": false}, "notes_on_the_results": {"notes": ["The structure was relaxed as a metal's, since r²SCAN+rVV10 leaves it no gap.", "The remaining notes are on the crystal's structure and ground state.", "The magnetic order is undecided, since the lowest states are too close to rank with confidence.", "The ground state's bands, in r²SCAN+rVV10, touch or overlap only slightly, and that functional can close a real gap."]}, "run_times": {"this_property": ["HSE06 single point with band energies, 2 runs (24 atoms, 30 k-points, bands at 5 k-points, spin-polarised): 2.0 to 2.8 h each on 32 vCPUs (Intel Xeon).", "PBEsol+U single point, 2 runs (24 atoms, 4 k-points, spin-polarised): 25 s to 2.9 min each on 4 vCPUs (Intel Xeon).", "PBEsol+U search for the lowest filling of the orbitals (24 atoms, 4 k-points, spin-polarised, light settings): 58 s on 4 vCPUs (Intel Xeon).", "Together these used 156 vCPU-hours."]}}